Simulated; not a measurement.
{"property": "binding of a point defect to a dislocation", "host": "AlAs", "host_structure": "zinc-blende", "dislocation": "90° Shockley partial", "burgers_vector": "1/6⟨112⟩, 2.32 Å long", "line": "⟨110⟩", "glide_plane": "{111}", "core": "As core", "form": "glide set, with the double-period reconstruction", "defect": "Cr in place of Al", "series": ["Substitutes for Al, and its vacancy, at the 90° Shockley partial (As core; double period) in AlAs, by defect", "Cr in place of Al at the dislocations of AlAs, by dislocation"], "definition": "The defect's energy in the perfect crystal less that at its best place found at the core, each over the same cell without it, so that a positive value means attraction. The defect is defined by the atoms added and removed, and may take any shape. The main value has the Fermi level at the middle of each method's own gap, and on each side the charge that HSE06 makes stable there, among those found. The cores' own bands keep their filling.", "cell": "A periodic cell of 576 atoms, 16.1 Å long along the line, has two straight dislocations of opposite sign, joined by a ribbon of intrinsic stacking fault. Each lies 20 Å from the nearest other, and the cell was strained to cancel its mean stress, except along the line. The two cores are chemically unlike, and can carry opposite charges, which shifts each one's electrostatic potential. One dislocation takes the defect.", "method": "Plane-wave PAW DFT in our DFT code, at 0 K, with no vibrations or spin–orbit coupling. Every run has a cutoff of 330 eV (the middle of its fade, and below the program's default for many elements), with our DFT code's larger frozen core for As, and Gaussian smearing of 0.01 eV. r²SCAN relaxed the structures, at its own lattice. The values in HSE06 and a dielectric-dependent r²SCAN hybrid (12.1% exact exchange, which is 1/ε∞ in r²SCAN) are single points on those. Each supercell's energy follows our DFT code's search for lower electronic states, magnetic ones included. The reference is a perfect supercell of 576 atoms with the same length along the line. Forces are under 0.02 eV/Å, at the k-point (¼, ¼, ¼). Charged cells have Kumagai and Oba's correction, with r²SCAN's static permittivity (a mean of 10.3), and the two cells are aligned by the potential at the atoms farthest from the cores. A charge counts only where our own test finds its carriers bound to the defect, and not spread through the cell or along a core. A carrier that only a hybrid's own relaxation would trap is missed.", "search": "At the core the learned potential PET-OMat made 65 relaxations, from unlike sites and from random leaps. At each charge of the main search another learned potential relaxed 45 starts. DFT relaxed 22 structures: the lowest of those and some sites picked for their strain or bonding, and at other charges its own lowest and some with a bond opened. The perfect crystal was searched likewise, with 4 in DFT.", "known_errors": "This kind of calculation missed its small check against measurements. In Si, r²SCAN binds neutral O 44% and neutral B 90% more strongly than measured, and neutral Au 53% more weakly, though measurements average over sites. A weaker check of sites, mostly against images of nitride alloys, passed with 9 of 10: in eight cases in GaN, AlN and diamond (four from one experiment) r²SCAN puts the solute on the observed side of the core, as its size alone would, and in GaN it picks the dislocation that gathers more Al, but not the one that gathers more Mg. Binding energies in other hosts, and the charge levels, are unchecked. In 15 repeats, a cell with 1.8 times the atoms changed r²SCAN's binding by 0.025 eV (3%) on average, and by up to 0.08 eV (20%) for a charged dopant in GaAs. In 5, a longer line changed it by 0.016 eV (1%) on average. In 29 random cases, two searches from different seeds, one twice as wide and neither with exchanges of atoms, gave main values within 0.05 eV in 25. For a vacancy and an interstitial in SiC they differed by 0.6 and 0.7 eV (19 and 66%). In 6 cases the energy at some charge differed by over 0.1 eV, so the other charges and the levels are less sure. On 67 bindings in 14 semiconductors, r²SCAN in VASP differed by 0.024 eV (2%) on average, and at most by 0.18 eV (43%), for Cu in InP. That leaves out five in which VASP ended in another spin state, and those in which it gave no value. In 58 tests of r²SCAN, PBEsol and RPBE on small cells, these settings gave forces within 0.5% of those at 600 eV with the default cores.", "doubts": ["A charged defect's binding here includes the electrostatic potential of a charged line, which depends on the distance to the other core, and in a real crystal on its screening."], "charge": {"at_the_core": -1, "in_the_perfect_crystal": -1}, "binding_energy_eV": {"r²SCAN": 1.33, "HSE06": 1.32, "dielectric-dependent r²SCAN hybrid": 1.34}, "agreement": "All find attraction. They span 0.02 eV, or 2% of their mean size.", "by_charge": {"+1": {"r²SCAN at the core": "leaves holes in a band", "r²SCAN in the perfect crystal": "4 As at 2.43 Å, 2.0 μB"}, "0": {"r²SCAN at the core": "4 As at 2.42–2.44 Å, 3.0 μB, and metastable, as freeing carriers to a band gains 0.20 eV", "r²SCAN in the perfect crystal": "4 As at 2.46–2.47 Å, 3.0 μB"}, "−1": {"r²SCAN at the core": "4 As at 2.46–2.57 Å, 4.0 μB", "r²SCAN in the perfect crystal": "4 As at 2.50 Å, 4.0 μB", "binding_eV": {"r²SCAN": 1.33, "HSE06": 1.32}}, "−2": {"r²SCAN at the core": "4 As at 2.37–2.62 Å, 3.0 μB, but not stable while the clean core is neutral, so the core itself may hold these carriers", "r²SCAN in the perfect crystal": "4 As at 2.51 Å, 5.0 μB"}, "−3": {"r²SCAN at the core": "5 As at 2.45–2.95 Å, 4.0 μB, but not stable while the clean core is neutral, so the core itself may hold these carriers", "r²SCAN in the perfect crystal": "not calculated"}}, "charge_levels": {"about": "Transitions between the charges that count, in eV above the perfect crystal's valence edge, so with no shallow, hydrogen-like ones. HSE06 has only the charges that r²SCAN makes stable, or nearly so, in or near its gap, at the core or in the crystal. The core's are given only within the window in which the clean core stays neutral, as judged by the clean array's bands and by opening a bond to trap two carriers. Here it's narrowed by a deeper trap, which separate runs found by relaxing a guest's charged form without the guest.", "r²SCAN": {"crystal's_gap": 1.81, "in_the_perfect_crystal": {"+1/0": 0.41, "0/−1": 1.05}, "window": [0.78, 0.96], "at_the_core": "none found", "binding_eV_with_the_Fermi_level_at_the_window's_ends": [1.06, 1.24]}, "HSE06": {"crystal's_gap": 2.09, "in_the_perfect_crystal": {"+1/0": 0.33, "0/−1": 0.99}, "window": [0.77, 1.23], "at_the_core": "none found", "binding_eV_with_the_Fermi_level_at_the_window's_ends": [1.1, 1.32]}}, "by_place": {"about": "r²SCAN's binding at each unlike place that it relaxed, with the charge 0 there and in the perfect crystal. It leaves out 4 where the defect didn't hold that charge or the other dislocation changed, which may be lower.", "columns": ["x from the core's middle (Å)", "y", "the clean site's volume (% over the crystal's)", "nearest atoms", "binding (eV)"], "rows": [[-2.0, -6.2, -3.6, "4 As at 2.42–2.44 Å", 0.07], [-11.4, -9.2, 0.0, "4 As at 2.46–2.47 Å", 0.04, "between the dislocations"]]}, "structures_in_r²SCAN": {"about": "Of the main states. Atoms are given in Å from the guest, with z along the line, and at the core y normal to {111}. The crystal's nearest neighbours are 2.46 Å apart. A Löwdin charge depends on its basis, and suits only a comparison of the two places.", "clean_core": {"period_ang": 8.03, "in_8.03_ang_of_line": {"rings_of_3_4_5_or_7_atoms": {"5": 4, "7": 8}, "atoms_without_their_four_usual_neighbours": {"As bonded to 3 Al and 1 As": 4}}, "shortest_and_longest_bonds_ang": {"Al–As": [2.39, 2.56], "As–As": [2.51, 2.51]}, "least_and_greatest_bond_angle_deg": [94, 133]}, "at_the_core": {"ang_from_the_core's_middle": 0.8, "side": "away from the extra half-plane (stretched)", "clean_site's_Voronoi_volume_percent_over_the_crystal's": 2.6, "clean_site's_neighbours": {"As": 4}, "electron's_potential_energy_at_the_clean_site_over_the_far_atoms'_eV": -0.67, "nearest_atoms": "4 As at 2.46–2.57 Å", "ang_off_its_site": 0.06, "host_atoms_that_moved_over_0.3_bonds": 0, "Lowdin_charge_e": 0.84, "moment_added_to_the_cell_muB": 4.0, "guest's_Hirshfeld_moment_muB": 3.68, "charge_correction_eV": 0.07, "atoms": ["Cr 0.00 0.00 0.00", "As 1.28 -0.96 -1.87", "As -2.20 -1.04 -0.56", "As 0.83 2.36 -0.40", "As -0.01 -1.01 2.36", "Al -0.39 3.15 1.57", "Al -3.34 -0.08 1.36", "As 3.60 -1.01 -0.81", "Al 0.56 -3.40 1.76", "As -2.82 2.36 1.49", "Al -0.38 3.18 -2.40", "Al -3.10 -0.07 -2.58", "Al 0.79 -3.39 -2.31", "As -2.29 -1.08 3.32", "Al 1.46 0.01 3.98", "Al -2.64 -3.43 -0.51", "Al 1.52 0.03 -4.13"]}, "in_the_perfect_crystal": {"nearest_atoms": "4 As at 2.50 Å", "ang_off_its_site": 0.0, "host_atoms_that_moved_over_0.3_bonds": 0, "Lowdin_charge_e": 0.88, "moment_added_to_the_cell_muB": 4.0, "guest's_Hirshfeld_moment_muB": 3.62, "charge_correction_eV": 0.07, "atoms": ["Cr 0.00 0.00 0.00", "As 1.24 -0.79 -2.02", "As -0.03 2.50 -0.07", "As 1.17 -0.90 2.01", "As -2.37 -0.80 0.06", "Al -1.16 3.26 1.95", "Al 0.01 -0.04 3.98", "Al 1.18 -3.23 -1.99", "Al -2.32 -3.23 0.03", "Al 0.04 0.00 -3.98", "Al -3.47 0.00 -1.96", "Al 2.28 3.27 -0.03", "Al 3.45 -0.04 2.00", "Al -3.52 -0.01 2.02", "Al 1.18 -3.31 2.04", "Al -1.17 3.32 -2.03", "Al 3.52 -0.01 -2.04"]}}, "run_times": ["r²SCAN relaxation of the host alone in the dipole's cell, with a search for lower electronic states, in our DFT code (576 atoms): 30 s on one H100.", "a search of a defect's sites and shapes, with the learned potential PET-OMat, 2 runs (576 atoms): 132 to 191 s each on 16 vCPUs (AMD EPYC 9755).", "r²SCAN relaxation of the defect in the dipole's cell, with a search for lower electronic states, in our DFT code, 22 runs (576 atoms): 55 to 207 s each on one H100.", "relaxations with a learned potential, and not DFT, 9 runs (576 atoms): 2 to 16 s each on one shared H100.", "r²SCAN relaxation of the host after the guest has left, in the dipole's cell, with a search for lower electronic states, in our DFT code, 3 runs (576 atoms): 39 to 215 s each on one H100.", "HSE06 single point of the defect in the dipole's cell, with a search for lower electronic states, in our DFT code, 4 runs (576 atoms): 125 to 170 s each on one H100.", "HSE06 single point of the host alone in the dipole's cell, with a search for lower electronic states, in our DFT code (576 atoms): 49 s on one H100.", "r²SCAN relaxation of carriers that the clean core traps, in the dipole's cell, with a search for lower electronic states, in our DFT code, 2 runs (576 atoms): 32 to 213 s each on one H100.", "HSE06 single point of carriers that the clean core traps, in the dipole's cell, with a search for lower electronic states, in our DFT code (576 atoms): 50 s on one H100.", "dielectric-dependent r²SCAN hybrid single point of the defect in the dipole's cell, with a search for lower electronic states, in our DFT code (576 atoms): 214 s on one H100.", "dielectric-dependent r²SCAN hybrid single point of the host alone in the dipole's cell, with a search for lower electronic states, in our DFT code (576 atoms): 77 s on one H100.", "r²SCAN relaxation of the host alone in the perfect supercell, with a search for lower electronic states, in our DFT code (576 atoms): 24 s on one H100.", "r²SCAN relaxation of the defect in the perfect supercell, with a search for lower electronic states, in our DFT code, 4 runs (576 atoms): 58 to 96 s each on one H100.", "HSE06 single point of the defect in the perfect supercell, with a search for lower electronic states, in our DFT code, 4 runs (576 atoms): 64 to 224 s each on one H100.", "HSE06 single point of the host alone in the perfect supercell, with a search for lower electronic states, in our DFT code (576 atoms): 50 s on one H100.", "dielectric-dependent r²SCAN hybrid single point of the defect in the perfect supercell, with a search for lower electronic states, in our DFT code (576 atoms): 251 s on one H100.", "dielectric-dependent r²SCAN hybrid single point of the host alone in the perfect supercell, with a search for lower electronic states, in our DFT code (576 atoms): 72 s on one H100."]}